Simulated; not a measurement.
{"formula": "LuBiO3", "space_group": "C2/c", "property": "point defect", "of": {"defect": "interstitial O"}, "method": {"name": "HSE06 supercell at one k-point, with the atoms held where r²SCAN left them after a search in PBEsol, and corrected for its size", "program": "VASP 6.6.1, with our DFT code for the band gap and the permittivities, and pydefect 0.10.1 for the correction"}, "notes": ["Charges from +2 to −2 were calculated, in a supercell of 60 atoms whose images lie 10.3 Å apart. There, at one mean-value k-point, away from Γ, VASP relaxed 18 defect structures with PBEsol, and then, with r²SCAN, the best at each charge that the defect held. A relaxation stops, often at its first step in the second functional, once it is predicted to gain under 4 meV more in the first or 8 meV in the second, and that gain is counted. One that runs out of steps may have up to 50 meV left. The size correction (after Kumagai and Oba) uses a static permittivity of 14 to 41 by axis.", "Only its likeliest places were calculated, so a lower one may have been missed. Only the nearest neighbours are listed, so longer bonds may be left out.", "In such a compound of Bi, HSE06's gap may be too wide as well as too narrow, and the levels' depths err with it.", "The remaining notes are on the crystal's structure and ground state.", "With spin–orbit coupling a gap in r²SCAN is usually too narrow, so it needn't be nearer the real one than the gap without."], "caution": "Some of these results are doubtful; see the notes after them.", "structure": {"cell": {"a": 10.25, "b": 6.096, "c": 10.459, "beta": 108.45}, "sites": [["Lu", "4c", 0.25, 0.25, 0], ["Lu", "4e", 0, 0.2497, 0.25], ["Bi", "8f", 0.1362, 0.1689, 0.6347], ["O", "8f", 0.0774, 0.1713, 0.0792], ["O", "8f", 0.1489, 0.0356, 0.8274], ["O", "8f", 0.1673, 0.4593, 0.368]], "relaxed_in": "r²SCAN", "starting_structure": "a calculated one from the Alexandria database"}, "values": {"host_band_gap_eV": 4.1, "stable_charges": [2, 0, -2], "transition_levels": [{"charges": "+2/0", "above_valence_band_eV": 0.85, "below_conduction_band_eV": 3.25}, {"charges": "0/-2", "above_valence_band_eV": 1.92, "below_conduction_band_eV": 2.18}]}, "ground_state": {"method": "r²SCAN", "program": "our DFT code", "energy_above_hull_meV_per_atom": 31, "magnetic_order": "none"}, "notes_on_the_results": {"notes": ["VASP then ran HSE06 on five of the defect's structures and on the perfect cell, with the atoms held. Those are the states that were stable in r²SCAN or might become so, and the hybrid hasn't tested any other charge. The valence-band top is the perfect cell's highest level, moved by r²SCAN's step from its k-point to the true top, and the gap of 4.1 eV is HSE06's by our DFT code. These values leave out spin–orbit coupling, which narrows the ground state's gap by 0.31 eV.", "As the Fermi level rises through the gap, the defect's charge goes from +2 to 0, then −2. (+2/0) lies 0.85 eV above the valence-band top and 3.25 eV below the conduction-band bottom. It takes more than one electron at once (negative U), and there the charge +1 lies 0.34 eV higher. (0/−2) lies 1.92 eV above the valence-band top and 2.18 eV below the conduction-band bottom. It takes more than one electron at once (negative U), and there the charge −1 lies 0.48 eV higher.", "Counting from the valence-band top, the study from r²SCAN's energies, in the same gap, has (+2/0) at 0.83 eV; (0/−2) at 1.75 eV.", "At a charge of −2, it has 2 Bi at 2.18 to 2.39 Å, 2 Lu at 2.29 to 2.38 Å and 3 O at 2.51 to 2.65 Å, and 2 O atoms have moved 0.7 to 0.9 Å away from it. At a charge of 0, it has 1 O at 1.51 Å. At a charge of +2, it has 1 O at 1.47 Å, and one O atom has moved 0.9 Å off its site.", "At a charge of +1, HSE06 leaves a force of 1.0 eV/Å, net of any in the perfect cell, on an atom of a localised state that misses being stable by 0.34 eV, so that state might gain up to some tenths of an eV by relaxing.", "At a charge of +2 at least one starting structure didn't settle, or rearranged the whole cell, and is left out.", "The remaining notes are on the crystal's structure and ground state.", "The crystal's relaxation began in space group Cc with 20 atoms in the primitive cell, and ended within 0.03 Å of the higher symmetry of space group C2/c.", "Without spin–orbit coupling, a wide gap in r²SCAN of an oxide of Bi is typically within about 10% of the measured edge of absorption."], "on_the_method": {"known_error": "This sort of defect wasn't checked systematically, but donors' levels deeper than 0.1 eV were 0.3 eV from measured ones on average, and anion vacancies' 0.5 eV."}}, "run_times": {"this_property": ["Our DFT code, r²SCAN single point (20 atoms, 32 k-points): 19 s on 4 vCPUs (Intel Xeon).", "Our DFT code, r²SCAN single point (20 atoms, 120 k-points): 14 s on 16 vCPUs (AMD EPYC).", "Our DFT code, HSE06 single point with band energies (20 atoms, 18 k-points, bands at 4 k-points): 99 s on 16 vCPUs (AMD EPYC).", "Our DFT code, r²SCAN single point with band energies (20 atoms, 64 k-points, bands at 4 k-points): 33 s on 4 vCPUs (Intel Xeon).", "Our DFT code, r²SCAN DFPT Γ-point phonons, permittivity and Born charges with their ground state (20 atoms, 32 k-points, further k-points of its own for the field's response): 71 s on 16 vCPUs (AMD EPYC).", "Our DFT code, r²SCAN DFPT Γ-point phonons with their ground state (20 atoms, 108 k-points): 2.6 min on 16 vCPUs (AMD EPYC).", "pydefect, finite-size charge corrections, 22 runs: 2 to 3 s each on 4 vCPUs, summing to 47 s.", "Its runs, timed or not, include those on the perfect crystal, and the semilocal search for the defect's structures."]}}